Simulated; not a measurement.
{"formula": "Ba2ZnSbO6", "space_group": "R-3m", "property": "a calculation that gave no result", "of": {"calculation": "the phonons' Boltzmann equation", "settings": {"functional": "r2SCAN", "temperature": 300, "grain": 100}}, "method": {"name": "the phonons' Boltzmann equation, for the crystal as relaxed in r²SCAN", "program": "dft"}, "notes": ["The remaining notes are on the crystal's structure and ground state.", "By the formula's charges, its anions' p bands have holes, which r²SCAN tends to spread too far. A real crystal would probably trap those, on single anions or between two, and so have a wider gap.", "r²SCAN can choose the wrong magnetic order, or give one to a crystal that really has none."], "caution": "The crystal's structure or ground state is in some doubt; see the notes after the results.", "structure": {"cell": {"a": 5.829, "c": 29.411}, "sites": [["Ba", "6c", 0, 0, 0.1258], ["Ba", "6c", 0, 0, 0.291], ["Zn", "3a", 0, 0, 0], ["Zn", "3b", 0, 0, 0.5], ["Sb", "6c", 0, 0, 0.4091], ["O", "18h", 0.1509, 0.8491, 0.4558], ["O", "18h", 0.1645, 0.8355, 0.6249]], "relaxed_in": "r²SCAN", "starting_structure": "a calculated one from the Alexandria database"}, "ground_state": {"method": "r²SCAN", "program": "dft", "energy_above_hull_meV_per_atom": 80, "magnetic_order": "antiferromagnetic"}, "notes_on_the_results": {"notes": ["The conductivity isn't settled, since in 1 of the first 2 pairs of displaced supercells the electrons settled with other magnetic moments than the crystal's at rest.", "The remaining notes are on the crystal's structure and ground state.", "The ground state's band edges weren't searched for again with spin–orbit coupling, so its gap with that may be too wide."]}, "run_times": {"this_calculation": ["Drawing of randomly displaced supercells: 5 s on 4 vCPUs (Intel Xeon).", "r²SCAN single point, 4 runs (spin-polarised): from 1.7 min (120 atoms, 18 k-points) to 5.9 min (200 atoms, 9 k-points) on 16 vCPUs, summing to 16 min.", "Together these used 4.3 vCPU-hours."]}}